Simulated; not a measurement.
{"formula": "CaNb2O3(PO4)2", "space_group": "C2/c", "property": "electric field gradients and quadrupole couplings", "method": {"name": "r²SCAN", "program": "dft", "known_error": "In our tests on 74 crystals, 83 quadrupole couplings of various elements lay typically 10% from the measured ones, and within 25% four times in five, though small ones can be far off."}, "notes": ["The gradients are for atoms at rest. Vzz is the tensor's principal value of largest size. A coupling is the size of eQVzz/h, for the isotope's tabulated quadrupole moment Q (Stone, IAEA, INDC(NDS)-0833, 2021). A site's number counts its element's sites in the structure's order.", "The remaining notes are on the crystal's structure and ground state.", "In a wide-gap oxide of Ti, V, Nb, Ta, Mo or W, the gap in r²SCAN is typically 0 to 15% below the measured edge of absorption, by our tests."], "values": {"sites": {"Ca": {"Vzz_1e21_V_per_m2": 1.75, "asymmetry": 0.32, "isotope": "43Ca", "quadrupole_coupling_size_MHz": 1.72, "highest_NQR_line_MHz": 0.365}, "Nb": {"Vzz_1e21_V_per_m2": 4.62, "asymmetry": 0.66, "Vzz_axis": "at 17° to its shortest bond (to O)", "isotope": "93Nb", "quadrupole_coupling_size_MHz": 35.7, "highest_NQR_line_MHz": 5.74}, "P": {"Vzz_1e21_V_per_m2": -2.26, "asymmetry": 0.56}, "O1": {"Vzz_1e21_V_per_m2": 2.92, "asymmetry": 0.1, "isotope": "17O", "quadrupole_coupling_size_MHz": 1.81, "highest_NQR_line_MHz": 0.542}, "O2": {"Vzz_1e21_V_per_m2": 8.89, "asymmetry": 0.14, "isotope": "17O", "quadrupole_coupling_size_MHz": 5.5, "highest_NQR_line_MHz": 1.64}, "O3": {"Vzz_1e21_V_per_m2": 1.59, "asymmetry": 0.71, "isotope": "17O", "quadrupole_coupling_size_MHz": 0.987, "highest_NQR_line_MHz": 0.274}, "O4": {"Vzz_1e21_V_per_m2": 9.65, "asymmetry": 0.3, "isotope": "17O", "quadrupole_coupling_size_MHz": 5.98, "highest_NQR_line_MHz": 1.76}, "O5": {"Vzz_1e21_V_per_m2": 9.63, "asymmetry": 0.19, "isotope": "17O", "quadrupole_coupling_size_MHz": 5.96, "highest_NQR_line_MHz": 1.78}, "O6": {"Vzz_1e21_V_per_m2": 9.26, "asymmetry": 0.18, "isotope": "17O", "quadrupole_coupling_size_MHz": 5.73, "highest_NQR_line_MHz": 1.71}}}, "structure": {"cell": {"a": 14.952, "b": 10.811, "c": 5.231, "beta": 93.72}, "sites": [["Ca", "4e", 0, 0.106, 0.25], ["Nb", "8f", 0.1246, 0.3804, 0.2377], ["P", "8f", 0.1476, 0.1671, 0.7452], ["O", "4e", 0, 0.3327, 0.25], ["O", "8f", 0.0842, 0.0689, 0.6342], ["O", "8f", 0.1117, 0.4751, 0.9267], ["O", "8f", 0.1191, 0.2141, 0.006], ["O", "8f", 0.1495, 0.2752, 0.5526], ["O", "8f", 0.2439, 0.1155, 0.7862]], "relaxed_in": "r²SCAN", "starting_structure": "a calculated one from the Materials Project"}, "ground_state": {"method": "r²SCAN", "program": "dft", "energy_above_hull_meV_per_atom": 0, "magnetic_order": "none"}, "notes_on_the_results": {"notes": ["By Löwdin's projections, Nb's d orbitals hold 2.93 electrons, and dxy + dx²−y² − (dxz + dyz)/2 − dz² is −0.01, with z along the axis of Vzz. These counts move charge from anions to cations, so they compare only between sites with like neighbours, and to about 0.03 electron. A positive imbalance makes Vzz more positive, but uneven p orbitals, which aren't counted, often outweigh it."]}, "run_times": {"this_property": ["r²SCAN single point with electric field gradients (32 atoms, 96 k-points): 16 s on 16 vCPUs (AMD EPYC).", "r²SCAN single point (32 atoms, 96 k-points): 18 s on 16 vCPUs (AMD EPYC).", "Together these used 9.1 vCPU-minutes."]}}